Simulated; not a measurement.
{"formula": "NaTl2AgI4", "space_group": "P2/m", "property": "effective masses", "method": {"name": "r²SCAN+rVV10 without spin–orbit coupling or phonons, as the bare bands' conductivity masses, averaged over each edge's carriers at 300 K", "program": "The DFT code and BoltzTraP2 26.3.1", "known_error": "Without spin–orbit coupling, masses in compounds of Tl, Pb, Bi, Po or At can be far off, and in our tests on two lead chalcogenides were about four times the measured ones or more."}, "notes": ["A carrier's mass is the harmonic mean over directions.", "The distance to the next band is the least at one k-point, among the states within 0.1 eV of the edge.", "Spin–orbit coupling on its heavy atoms can change the masses markedly.", "Coordinates of k are in the reciprocal axes of the conventional cell.", "The remaining notes are on the crystal's structure and ground state.", "r²SCAN+rVV10 puts Cu's and Ag's filled d levels too high, so such a compound's gap is typically 1 to 2 eV too narrow, and can close.", "With spin–orbit coupling a gap in r²SCAN+rVV10 is usually too narrow, so it needn't be nearer the real one than the gap without."], "caution": "Some of these results are doubtful; see the notes after them.", "values": {"electron_mass_mₑ": 0.4, "electron_masses_by_direction_mₑ": {"at 5° from [101]": 0.25, "at 9° from [10−1]": 0.51, "along b": 0.71}, "electron_density_of_states_mass_mₑ": 0.72, "effective_density_of_conduction_states_at_300_K_per_cm3": 1.5e+19, "conduction_bottom_at": "zone-boundary point k = (0.5, 0.5, −0.5)", "distance_to_the_next_conduction_band_eV": 0.19, "hole_mass_mₑ": 0.83, "hole_masses_by_direction_mₑ": {"at 5° from the normal to the ab plane": 0.41, "at 5° from a": 1.7, "along b": 1.8}, "hole_density_of_states_mass_mₑ": 2.5, "effective_density_of_valence_states_at_300_K_per_cm3": 9.7e+19, "valence_top_at": "near k = (0.06, 0.09, 0.47)", "distance_to_the_next_valence_band_eV": 0.32}, "structure": {"cell": {"a": 7.886, "b": 4.545, "c": 8.344, "beta": 108.41}, "sites": [["Na", "1a", 0, 0, 0], ["Tl", "1f", 0, 0.5, 0.5], ["Tl", "1g", 0.5, 0, 0.5], ["Ag", "1e", 0.5, 0.5, 0], ["I", "2m", 0.2701, 0, 0.7873], ["I", "2n", 0.2461, 0.5, 0.2173]], "relaxed_in": "r²SCAN+rVV10", "starting_structure": "a calculated one from the Alexandria database"}, "ground_state": {"method": "r²SCAN+rVV10", "program": "dft", "energy_above_hull_meV_per_atom": 44, "magnetic_order": "none"}, "notes_on_the_results": {"notes": ["HSE06 puts the valence top at zone-boundary point k = (0, 0, 0.5), so the holes' masses may differ from these."]}, "run_times": {"this_property": ["r²SCAN+rVV10 single point with band energies, 6 runs (8 atoms, 32 k-points): from 9 s (bands at 64 k-points) to 21 s (bands at 320 k-points) on 16 vCPUs (Intel Xeon), summing to 83 s.", "r²SCAN+rVV10 single point with band energies (8 atoms, 32 k-points, bands at 1 k-point): 8 s on 4 vCPUs (Intel Xeon).", "BoltzTraP2, band interpolation and Boltzmann transport (8 atoms, 4 bands, 620 irreducible k-points): 29 s on 4 vCPUs (AMD EPYC).", "Together these used 25 vCPU-minutes."]}}